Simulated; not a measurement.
{"formula": "Sc5AuGa2", "space_group": "I4/mcm", "property": "Mössbauer parameters", "of": {"nucleus": "197Au"}, "method": {"name": "r²SCAN", "program": "dft", "known_error": "Those of linear gold(I) were 11 to 38% too small, and those of square-planar gold(III) up to 1.9 mm/s off, most of all where the measured one is near zero."}, "notes": ["Spin–orbit coupling is left out, which can move the gradients at and beside Au. In our tests it moved some heavy elements' by next to nothing, and Bi's in Bi₂Se₃ by over half.", "The line was fitted to shifts from −1.47 to +2.45 mm/s, so one outside that range may be further off."], "structure": {"cell": {"a": 7.044, "c": 13.464}, "sites": [["Sc", "4c", 0, 0, 0], ["Sc", "16l", 0.1711, 0.6711, 0.1471], ["Au", "4a", 0, 0, 0.25], ["Ga", "8h", 0.3744, 0.8744, 0]], "relaxed_in": "r²SCAN", "starting_structure": "a calculated one from the Alexandria database"}, "values": {"sites": {"Au": {"isomer_shift_mm_per_s": null, "quadrupole_splitting_mm_per_s": -0.46, "Vzz_1e21_V_per_m2": -4.3, "asymmetry": 0, "Vzz_axis": "along c"}}}, "ground_state": {"method": "r²SCAN", "program": "dft", "energy_above_hull_meV_per_atom": 49, "magnetic_order": "none"}, "notes_on_the_results": {"notes": ["The parameters are for atoms at rest. Velocities are for the γ ray of 77.3 keV. The splitting has the sign of eQVzz, for the ground level's tabulated quadrupole moment Q of +547 mb (Stone, IAEA, INDC(NDS)-0833, 2021).", "At Au the isomer shift comes out as +5.90 mm/s.", "By Löwdin's projections in the DFT code, Au's d orbitals hold 9.54 electrons, and dxy + dx²−y² − (dxz + dyz)/2 − dz² is 0.00, with z along the axis of Vzz. These counts move charge from anions to cations, so they compare only between sites with like neighbours, and to about 0.03 electron. A positive imbalance makes Vzz more positive, but uneven p orbitals, which aren't counted, often outweigh it.", "The isomer shift is against a source in Pt, from the density at the nucleus by a straight line that is fitted to the measured shifts of 12 sites. It misses those by nearly a fifth of their range, so the shift isn't given as a value."]}, "run_times": {"this_property": ["r²SCAN single point with electric field gradients (16 atoms, 600 k-points): 1.8 min on 4 vCPUs (Intel Xeon).", "r²SCAN single point with electric field gradients on a coarser k-mesh as a check (16 atoms, 245 k-points): 54 s on 4 vCPUs (Intel Xeon).", "r²SCAN single point (16 atoms, 245 k-points): 22 s on 4 vCPUs (AMD EPYC).", "Together these used 12 vCPU-minutes."]}}